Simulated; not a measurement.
{"formula": "Cs2Hg3F8", "space_group": "C2/m", "property": "spin–orbit splittings at the band edges", "method": {"name": "r²SCAN with spin–orbit coupling", "program": "dft", "known_error": "In our tests on 11 semiconductors with no atom heavier than tellurium, r²SCAN's split-off energies were typically 5% under the measured ones (in Carrier and Wei, arXiv:cond-mat/0403409), while its gaps are usually too narrow, and its spin splittings have had only one test against measurement (Sakano et al., arXiv:1205.3005)."}, "notes": ["The bands, and so the gap, were made self-consistent with spin–orbit coupling, with no atom moved.", "The crystal has an inversion, which with time reversal keeps every level twofold, so no band's spins are split.", "Coordinates of k are in the reciprocal axes of the conventional cell.", "The remaining notes are on the crystal's structure and ground state.", "The gap of a halide in r²SCAN is typically 25 to 35% too narrow, by our tests.", "With spin–orbit coupling a gap in r²SCAN is usually too narrow, so it needn't be nearer the real one than the gap without."], "values": {"r²SCAN_gap_without_the_coupling_eV": 2.52, "r²SCAN_gap_with_the_coupling_eV": 2.41, "valence_top_at": "near k = (0.17, 0, −0.5)", "conduction_bottom_at": "Γ", "valence_spin_splitting_meV": 0, "valence_spin_splitting_coefficient_α_eV_Å": 0, "conduction_spin_splitting_meV": 0, "conduction_spin_splitting_coefficient_α_eV_Å": 0}, "structure": {"cell": {"a": 13.706, "b": 7.27, "c": 6.132, "beta": 109.76}, "sites": [["Cs", "4i", 0.281, 0, 0.828], ["Hg", "2a", 0, 0, 0], ["Hg", "4h", 0, 0.2567, 0.5], ["F", "4i", 0.089, 0, 0.408], ["F", "4i", 0.3923, 0, 0.4919], ["F", "8j", 0.0942, 0.2105, 0.881]], "relaxed_in": "r²SCAN", "starting_structure": "a calculated one from the Alexandria database"}, "ground_state": {"method": "r²SCAN", "program": "dft", "energy_above_hull_meV_per_atom": 51, "magnetic_order": "none"}, "notes_on_the_results": {"notes": ["Without the coupling, neither edge is a threefold level that lies clear of the other bands, so no split-off energy is given."]}, "run_times": {"this_property": ["r²SCAN+SOC single point with band energies (13 atoms, 32 k-points, with a search for the band edges over many further k-points): 15 s on 16 vCPUs (Intel Xeon)."]}}